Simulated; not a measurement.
{"reaction": "ZnHF → ZnH + F", "what": "Loss of F from fluorohydridozinc as a radical, in the gas", "about": "Each species is calculated as one uncharged molecule in vacuum, in its lowest form found, whatever its form in a real solid, liquid or vapour. Molecules are chosen to fill series, and some have never been made.", "series": ["Loss of F from MHF as a radical, in the gas", "Loss of X from ZnHX as a radical, in the gas", "Loss of F from ZnFZ as a radical, in the gas"], "method": {"program": "The DFT code, in Gaussian basis sets, with all electrons and scalar relativity (X2C).", "structures": "Shapes, conformers and spins were searched with the learned potential OrbMol-v2. The lowest few of each spin were then relaxed in PBE0-D3(BJ), which also gave the harmonic vibrations. That used x2c-TZVPPall on C and H, and the energies' basis on other atoms.", "energies": "Single points on those structures, each with a search for lower electronic states, in x2c-TZVPPall (quadruple zeta from K on) with added diffuse functions, and with no counterpoise correction. Open shells are unrestricted, and so is a singlet where that lowers it. Each species has the spin that is lowest in ωB97M-V, which is the main method. ωB97M(2) is a double hybrid.", "CCSD(T)": "On restricted Hartree–Fock orbitals, in x2c-TZVPPall, plus MP2's change on going to x2c-QZVPPall with added diffuse functions. Hf to Hg instead have cc-pwCVTZ-PP and cc-pwCVQZ-PP, with core potentials. The valence is correlated, with any shells just under it, and the rest is frozen. It isn't extrapolated to a complete basis.", "thermal_terms": "An ideal gas at 1 bar, of rigid rotors with PBE0-D3(BJ)'s unscaled harmonic vibrations. The entropy of modes under about 100 cm⁻¹ is damped by Grimme's formula. Only one conformer counts, so entropies and free energies of floppy molecules are rough. All the methods share these terms, and the spin–orbit shift.", "charges_and_bond_orders": "Intrinsic charges and spin populations come from the DFT code's own form of intrinsic atomic orbitals, and bond orders are Wiberg–Mayer indices in similar orbitals.", "spin_orbit_coupling": "Only degenerate radicals' first-order lowering is counted, from their PBE0 orbitals, or for a free atom from the DFT code's built-in PBE atom."}, "check_against_measurements": "On 36 measured main-group bond enthalpies (nearly all to H, halogens or alkyls, and none of them to Ga or In), ωB97M-V is off by a mean of 10 kJ/mol (3.1%), and passes the marks that were set beforehand. Its changes between like molecules are 18% off, and 40 of the 40 clear ones have the right sign. The other methods' mean errors are PBE0-D3(BJ) 4.7% on 39, r²SCAN-D4 5.4% on 39, ωB97M(2) 3.3%, CCSD(T) 3.3% on 38. Cases that the two ωB97M functionals were probably fitted to don't count for those.", "check_of_the_search": "Of 139 random reactions that were searched again, with 2.5 times the effort and other random starts, 0 of 263 species and 2 of 32 saddles came out over 4 kJ/mol lower. The largest fall in a barrier was 41 kJ/mol (13%). The reaction enthalpies moved by a mean of 0.1 kJ/mol (0.04%). That leaves out 1 whose repeat hadn't ended.", "products_less_reactants": {"enthalpy_at_298_K_kJ_per_mol": {"ωB97M-V": 535.4, "PBE0-D3(BJ)": 518.4, "r²SCAN-D4": 532.2, "ωB97M(2)": 536.2, "CCSD(T)": 544.0}, "agreement": "The 5 values agree on its sign. They span 26 kJ/mol, or 5% of ωB97M-V's.", "its_parts_kJ_per_mol": {"ωB97M-V electronic energy": 545.0, "spin–orbit shift": -1.7, "PBE0-D3(BJ) zero-point energy": -12.9, "heating to 298 K": 5.0}, "PBE0-D3(BJ)_entropy_at_298_K_J_per_mol_K": 130, "ωB97M-V_Gibbs_energy_at_1_bar_kJ_per_mol": {"298 K": 497, "500 K": 470, "700 K": 444}, "D3(BJ)_dispersion's_part_of_PBE0's_value_kJ_per_mol": 0.8}, "the_broken_bond_in_PBE0-D3(BJ)": {"ligand": "F", "distances_Å": {"Zn–F": 1.737}, "bond_order": 0.3, "relaxed_force_constant_N_per_m": 399, "ligand's_intrinsic_charge_e": -0.81, "ligand's_Bader_charge_e": -0.72, "electronic_energy_to_part_the_unrelaxed_fragments_kJ_per_mol": 534, "their_relaxation_afterwards_kJ_per_mol": {"the rest": -6, "the ligand": 0}}, "ceilings_on_the_rate": {"method": "A rough ceiling, as no path was searched: the equilibrium constant, times the rate at which the two products would rejoin if every collision of hard spheres 5 Å across did so, and at most kT/h. A barrier to rejoining, a change of spin or the need to line up makes the real rate lower, perhaps by powers of ten. It's the forward rate alone, in the high-pressure limit, so a small molecule at a reactor's pressure can be far slower, and a surface far faster. The rates aren't checked against measurements, and an error of 10 kJ/mol changes one 8-fold at 300 °C. The methods share their entropies, whose error can be tenfold too, and isn't in the spread.", "200 °C": {"log10_of_the_rate_per_s": {"ωB97M-V": -42.3, "PBE0-D3(BJ)": -40.4, "r²SCAN-D4": -41.9, "ωB97M(2)": -42.4, "CCSD(T)": -43.2}, "spread_across_methods_in_powers_of_ten": 2.8, "in_ωB97M-V": {"set_by": "the products' parting", "ΔH_kJ_per_mol": 536, "log10_of_the_prefactor_of_exp(−ΔH/RT)_per_s": 16.9}}, "300 °C": {"log10_of_the_rate_per_s": {"ωB97M-V": -32.0, "PBE0-D3(BJ)": -30.5, "r²SCAN-D4": -31.7, "ωB97M(2)": -32.1, "CCSD(T)": -32.8}, "spread_across_methods_in_powers_of_ten": 2.3, "in_ωB97M-V": {"set_by": "the products' parting", "ΔH_kJ_per_mol": 537, "log10_of_the_prefactor_of_exp(−ΔH/RT)_per_s": 16.9}}, "400 °C": {"log10_of_the_rate_per_s": {"ωB97M-V": -24.8, "PBE0-D3(BJ)": -23.5, "r²SCAN-D4": -24.5, "ωB97M(2)": -24.8, "CCSD(T)": -25.4}, "spread_across_methods_in_powers_of_ten": 2.0, "in_ωB97M-V": {"set_by": "the products' parting", "ΔH_kJ_per_mol": 537, "log10_of_the_prefactor_of_exp(−ΔH/RT)_per_s": 16.9}}}, "species": [{"species": "ZnHF", "name": "fluorohydridozinc", "formula": "HFZn", "spin": "singlet", "starts_relaxed": {"by the learned potential": 8, "by DFT, until clearly higher": 3}, "in_PBE0-D3(BJ)": {"bonds_to_the_centre": [{"ligand": "H", "count": 1, "distances_Å": {"Zn–H": 1.488}, "bond_order": 0.72, "relaxed_force_constant_N_per_m": 251, "ligand's_intrinsic_charge_e": -0.42}, {"ligand": "F", "count": 1, "distances_Å": {"Zn–F": 1.737}, "bond_order": 0.3, "relaxed_force_constant_N_per_m": 399, "ligand's_intrinsic_charge_e": -0.81}], "angles_degrees": {"F–Zn–H": [180]}, "centre's_charge_e": {"intrinsic": 1.24, "Bader": 1.0}, "dipole_moment_D": 2.14, "highest_filled_level_eV": -9.77, "orbital_gap_eV": 9.16, "zero_point_energy_kJ_per_mol": 22.3, "entropy_at_298_K_J_per_mol_K": 233, "strongest_harmonic_infrared_bands_[cm⁻¹,km/mol]": [[490, 158], [677, 65], [2071, 47]], "atoms_Å": "Zn 0.000 0.000 0.000; H -0.849 -1.184 -0.306; F 0.991 1.381 0.357"}}, {"species": "ZnH", "name": "zinc monohydride", "formula": "HZn", "spin": "doublet", "⟨S²⟩_in_ωB97M-V": 0.756, "starts_relaxed": {"by the learned potential": 8, "by DFT, until clearly higher": 1}, "in_PBE0-D3(BJ)": {"bonds_to_the_centre": [{"ligand": "H", "count": 1, "distances_Å": {"Zn–H": 1.599}, "bond_order": 0.59, "relaxed_force_constant_N_per_m": 145, "ligand's_intrinsic_charge_e": -0.54}], "centre's_charge_e": {"intrinsic": 0.54, "Bader": 0.32}, "centre's_intrinsic_spin_population": 0.54, "dipole_moment_D": 0.49, "highest_filled_level_eV": -5.47, "orbital_gap_eV": 3.16, "zero_point_energy_kJ_per_mol": 9.4, "entropy_at_298_K_J_per_mol_K": 204, "strongest_harmonic_infrared_bands_[cm⁻¹,km/mol]": [[1575, 178]], "atoms_Å": "Zn 0.000 0.000 0.000; H -1.233 0.413 0.929"}}, {"species": "F", "name": "fluorine atom", "formula": "F", "smiles": "[F]", "spin": "doublet", "⟨S²⟩_in_ωB97M-V": 0.752}], "run_times": ["search over shapes, conformers and spins, with the learned potential OrbMol-v2, 2 runs (2 to 3 atoms): 8 to 16 s each on 4 vCPUs (AMD EPYC).", "PBE0-D3(BJ) relaxations and vibrations, in the DFT code, 3 runs (1 to 3 atoms): 4 to 49 s each on 4 vCPUs (AMD EPYC).", "single points in four functionals, with PBE0's charges and bond orders, in the DFT code, 3 runs (1 to 3 atoms): 3 to 33 s each on 4 vCPUs (AMD EPYC).", "CCSD(T) in a triple-zeta basis, and MP2 in a quadruple-zeta one, in the DFT code, 3 runs (1 to 3 atoms): 4 to 11 s each on 4 vCPUs (AMD EPYC).", "PBE0-D3(BJ) single points of the two unrelaxed fragments, in the DFT code (2 atoms): 4 s on 4 vCPUs (AMD EPYC)."]}